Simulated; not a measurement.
{"formula": "MgSnP14", "space_group": "Pnma", "property": "band gap under pressure", "method": {"name": "r²SCAN, from cells of slightly less and more volume with the shape and atoms relaxed, at 0 K", "program": "dft", "known_error": "In our tests of r²SCAN on nine mostly stiff crystals without moments, the gap's dE/d ln V was on average 1.0 eV from the measured one and its dE/dP 7 meV per GPa, though a soft crystal's error per GPa can be many times that."}, "notes": ["The slopes leave out spin–orbit coupling, which can change them.", "The remaining notes are on the crystal's structure and ground state.", "The gap in r²SCAN is typically 20 to 30% too narrow, by our tests."], "caution": "Some of these results are doubtful; see the notes after them.", "values": {"gap_slope_with_pressure_meV_per_GPa": null, "gap_slope_with_log_volume_eV": null, "least_direct_gap_slope_with_log_volume_eV": null, "hydrostatic_bulk_modulus_GPa": 18.0}, "structure": {"cell": {"a": 13.212, "b": 9.82, "c": 11.087}, "sites": [["Mg", "4c", 0.1786, 0.25, 0.0055], ["Sn", "4c", 0.3327, 0.25, 0.3997], ["P", "4c", 0.0285, 0.25, 0.1624], ["P", "4c", 0.0905, 0.25, 0.6072], ["P", "4c", 0.3276, 0.25, 0.1573], ["P", "4c", 0.4512, 0.25, 0.7769], ["P", "8d", 0.0244, 0.5763, 0.1529], ["P", "8d", 0.0602, 0.0819, 0.2882], ["P", "8d", 0.0809, 0.5788, 0.5908], ["P", "8d", 0.1391, 0.0477, 0.8652], ["P", "8d", 0.1799, 0.0762, 0.6759]], "relaxed_in": "r²SCAN", "starting_structure": "a guess, made by putting other elements into another crystal's structure, and relaxing or resizing it with learned potentials"}, "ground_state": {"method": "r²SCAN", "program": "dft", "energy_above_hull_meV_per_atom": 6, "band_gap_eV": 1.58, "band_gap_with_spin_orbit_eV": 1.58, "magnetic_order": "none"}, "notes_on_the_results": {"notes": ["With 2% less and more volume (steps of 0.02 in ln V), and the shape and atoms relaxed, the pressure changes by +0.38 and −0.34 GPa, which is a bulk modulus of 18.0 GPa. Each 1% of volume changes a by 0.57%, b by 0.05% and c by 0.39%.", "The r²SCAN gap changes by −68 meV when squeezed and by +26 meV when stretched. Those make no single slope, as the bottom of the conduction bands moves to another k-point when stretched. The squeezed side alone gives a dE/d ln V of 3.38 eV and the stretched side 1.29, and neither counts as a result.", "The least direct gap is given no slope, since the cell folds the bands of a smaller one."]}, "run_times": {"this_property": ["r²SCAN relaxation in a fixed cell, 6 runs (64 atoms, 36 k-points): from 36 s (3 steps) to 64 s (7 steps) on 16 vCPUs (AMD EPYC), summing to 5.2 min.", "r²SCAN single point with band energies, 3 runs (64 atoms, 8 k-points): from 50 s (bands at 66 k-points) to 78 s (bands at 67 k-points) on 16 vCPUs, summing to 3.1 min.", "Together these used 2.2 vCPU-hours."]}}